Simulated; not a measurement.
{"formula": "C8H16N2O4", "space_group": "P2_1", "property": "spin–orbit splittings at the band edges", "method": {"name": "r²SCAN with spin–orbit coupling", "program": "dft", "known_error": "In our tests on 11 semiconductors with no atom heavier than tellurium, r²SCAN's split-off energies were typically 5% under the measured ones (in Carrier and Wei, arXiv:cond-mat/0403409), while its gaps are usually too narrow, and its spin splittings have had only one test against measurement (Sakano et al., arXiv:1205.3005)."}, "notes": ["The bands, and so the gap, were made self-consistent with spin–orbit coupling, with no atom moved.", "Coordinates of k are in the reciprocal axes of the conventional cell.", "The remaining notes are on the crystal's structure and ground state.", "In a crystal of molecules, the gap in r²SCAN+rVV10 was typically 35 to 45% narrower than by G₀W₀ in our tests."], "values": {"r²SCAN_gap_without_the_coupling_eV": 5.03, "r²SCAN_gap_with_the_coupling_eV": 5.03, "valence_top_at": "near k = (0.04, 0.38, −0.5)", "conduction_bottom_at": "zone-boundary point k = (0.5, 0, 0)", "valence_spin_splitting_meV": 2, "conduction_spin_splitting_meV": 0, "conduction_spin_splitting_coefficient_α_eV_Å": "under 0.05"}, "structure": {"cell": {"a": 5.389, "b": 6.179, "c": 15.234, "beta": 99.01}, "sites": [["C", "2a", 0.0348, 0, 0.2056], ["C", "2a", 0.0672, 0.6343, 0.4327], ["C", "2a", 0.171, 0.5282, 0.3556], ["C", "2a", 0.2093, 0.5593, 0.8538], ["C", "2a", 0.222, 0.4274, 0.9398], ["C", "2a", 0.2426, 0.7056, 0.2928], ["C", "2a", 0.3591, 0.6108, 0.2152], ["C", "2a", 0.3908, 0.3806, 0.3908], ["H", "2a", 0.022, 0.4299, 0.3174], ["H", "2a", 0.0133, 0.5117, 0.4776], ["H", "2a", 0.0433, 0.446, 0.9651], ["H", "2a", 0.0244, 0.8466, 0.8751], ["H", "2a", 0.0968, 0.2347, 0.59], ["H", "2a", 0.148, 0.25, 0.7466], ["H", "2a", 0.2116, 0.7362, 0.4707], ["H", "2a", 0.2448, 0.2567, 0.9242], ["H", "2a", 0.2876, 0.8905, 0.8316], ["H", "2a", 0.3151, 0.8195, 0.9374], ["H", "2a", 0.3312, 0.2646, 0.4375], ["H", "2a", 0.3838, 0.812, 0.3302], ["H", "2a", 0.3762, 0.528, 0.8234], ["H", "2a", 0.3553, 0.5341, 0.0587], ["H", "2a", 0.4593, 0.2905, 0.338], ["H", "2a", 0.4533, 0.975, 0.5737], ["O", "2a", 0.2182, 0.5807, 0.1423], ["O", "2a", 0.2306, 0.0965, 0.1983], ["O", "2a", 0.4239, 0.502, 0.0026], ["O", "2a", 0.4093, 0.0683, 0.7693], ["N", "2a", 0.0199, 0.8301, 0.259], ["N", "2a", 0.2061, 0.7919, 0.8762]], "relaxed_in": "r²SCAN+rVV10", "starting_structure": "a measured one from the Crystallography Open Database"}, "ground_state": {"method": "r²SCAN+rVV10", "program": "dft", "energy_above_hull_meV_per_atom": 114, "magnetic_order": "none"}, "notes_on_the_results": {"notes": ["Without the coupling, neither edge is a threefold level that lies clear of the other bands, so no split-off energy is given.", "Spins at the valence edge: the band's two branches lie 1.6 meV apart. The edge lies 0.136 Å⁻¹ from the zone-boundary point k = (0, 0.5, 0.5), where time reversal makes them meet, and under 1 meV higher than the band there. At that point the level is fourfold, or nearly, so no one linear coefficient describes it.", "Spins at the conduction edge: the band's two branches lie within 1 meV of each other. Near the zone-boundary point k = (0.5, 0, 0) they have no splitting that is linear in k, or one with a coefficient under 0.05 eV Å."]}, "run_times": {"this_property": ["r²SCAN single point, 2 runs (60 atoms): 10 s (24 k-points) and 22 s (80 k-points) on 16 vCPUs (AMD EPYC).", "r²SCAN single point with band energies, 2 runs (60 atoms, 24 k-points): 22 s (bands at 25 k-points) and 31 s (bands at 61 k-points) on 16 vCPUs (AMD EPYC).", "r²SCAN+SOC single point with band energies (60 atoms, 24 k-points, with a search for the band edges over many further k-points): 1.9 min on 16 vCPUs (AMD EPYC).", "Together these used 54 vCPU-minutes."]}}